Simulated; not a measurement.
{"formula": "AgFe2Cl6", "space_group": "C2", "property": "orbital make-up of the electronic states", "method": {"name": "r²SCAN+U+rVV10 (U = 2.5 eV on Fe), with Löwdin's projections of the states", "program": "our DFT code", "known_error": "In our tests on eleven compounds of Cr to Ni, VASP's U, which acts on other orbitals than our DFT code's, gave the d states 1 to 9 points more of the valence edge, in one made the lowest empty state another band's, and moved the d states' centre up by up to 0.4 eV and the anion's p down by up to 0.6 in the five where those were compared, while another choice of orbitals often changes a share by 10 to 60% of itself."}, "notes": ["Our DFT code projects the states on free atoms' orbitals, made orthogonal by Löwdin's method, and our own script averages over energy, so counts and shares are approximate.", "A shell's centre is the mean energy of the middle 80% of its filled states, over all its element's atoms, and its marks are the means around their 10% and 90% points. Its count includes its share of the bonds, so a formally empty shell has one too.", "Energies are from the valence-band top, and states are counted down to −12 eV, or −17 for Cl 3p. A shell may have gaps between its marks, so its centre is a mean and needn't be a level. Weight in a distant band can pull a mark far out, and the centre too.", "The U lowers the filled states of the shell that it acts on and raises the empty ones, so these figures depend on its size.", "The shares of the highest filled and the lowest empty state are means over any states that are degenerate with them. Those within 0.3 eV can differ, since a flatter band nearby can outweigh that state.", "The rest of the states lies in shells that aren't named, such as most elements' outer s, or in no orbital, as between the atoms. Most metals' empty p shells aren't projected on, so their neighbours' counts and shares take in part of that weight.", "The remaining notes are on the crystal's structure and ground state.", "In our tests on five chlorides and bromides, the gap in r²SCAN with a U was up to 1.5 eV too narrow.", "r²SCAN+U+rVV10 can choose the wrong magnetic order, or give one to a crystal that really has none.", "With a U, an order of the d orbitals can distort a crystal far more than it really does."], "caution": "The crystal's structure or ground state is in some doubt; see the notes after the results.", "structure": {"cell": {"a": 12.6, "b": 11.299, "c": 6.466, "beta": 101.04}, "sites": [["Ag", "2a", 0, 0, 0], ["Ag", "2b", 0, 0.2089, 0.5], ["Fe", "4c", 0.1932, 0.5227, 0.5431], ["Fe", "4c", 0.2039, 0.7031, 0.0371], ["Cl", "4c", 0.1133, 0.1898, 0.88], ["Cl", "4c", 0.1202, 0.8503, 0.8424], ["Cl", "4c", 0.1289, 0.023, 0.3899], ["Cl", "4c", 0.1296, 0.3669, 0.3615], ["Cl", "4c", 0.1326, 0.6844, 0.3548], ["Cl", "4c", 0.1341, 0.5258, 0.8502]], "relaxed_in": "r²SCAN+U+rVV10 (U = 2.5 eV on Fe)", "starting_structure": "a calculated one from the Open Quantum Materials Database"}, "values": {"filled_shells": {"Ag 4d": {"electrons_per_atom": 9.9, "centre_eV": -1.99, "lower_mark_eV": -3.7, "upper_mark_eV": -0.6}, "Fe 3d": {"electrons_per_atom": 6.0, "centre_eV": -5.11, "lower_mark_eV": -7.4, "upper_mark_eV": -1.3}, "Cl 3p": {"electrons_per_atom": 5.6, "centre_eV": -3.08, "lower_mark_eV": -4.9, "upper_mark_eV": -1.4}}, "shares_within_0.3_eV_of_the_valence_band_top_percent": {"Cl 3p": 42, "Ag 4d": 36, "Fe 3d": 20, "the rest": 2}, "shares_within_0.3_eV_of_the_conduction_band_bottom_percent": {"Fe 3d": 80, "Cl 3p": 16, "Ag 4d": 1, "the rest": 3}, "shares_of_the_highest_filled_state_percent": {"Cl 3p": 36, "Fe 3d": 36, "Ag 4d": 25, "the rest": 2}, "shares_of_the_lowest_empty_state_percent": {"Fe 3d": 83, "Cl 3p": 12, "Ag 4d": 2, "the rest": 4}, "other_spins_edge_below_the_valence_band_top_eV": 0.02, "other_spins_edge_above_the_conduction_band_bottom_eV": 1.78, "top_and_bottom_have_opposite_spins": true}, "ground_state": {"method": "r²SCAN+U+rVV10", "program": "our DFT code", "energy_above_hull_meV_per_atom": 69, "magnetic_order": "ferrimagnetic", "kind_of_order_is_decided_in_this_method": false}, "notes_on_the_results": {"notes": ["The remaining notes are on the crystal's structure and ground state.", "The crystal's relaxation began in space group C2/c with 18 atoms in the primitive cell, and didn't keep that symmetry.", "The magnetic order is undecided, since the lowest states are too close to rank with confidence.", "The gap depends on the order: in r²SCAN+U+rVV10 and on the same k-points, another state, with opposed spins and no net moment, has a gap that is 0.08 eV wider.", "The electrons with a U may settle in several states, and this is the lowest that a search found in this cell."]}, "run_times": {"this_property": ["Our DFT code, r²SCAN+U+rVV10 single point with density of states (18 atoms, 36 k-points, 441-point k-mesh for the density of states, spin-polarised): 2.9 min on 16 vCPUs (AMD EPYC)."]}}